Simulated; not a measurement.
{"formula": "CoSnGe", "space_group": "F-43m", "property": "Bader charges", "method": {"name": "r²SCAN, with Bader's analysis of the density", "program": "our DFT code", "known_error": "In our tests on over 100 crystals, our DFT code's and VASP's mean charges of an element differed by 0.01 e in the median, and by about 0.3 e at most, in perchlorates, where our DFT code's match a calculation with all the electrons."}, "notes": ["A Bader charge is not an oxidation state: in a salt it's usually smaller, and in an alloy it also counts how the atoms share the space.", "Our own script averages the atoms' charges, and gives any maximum of the density on a bond between two like atoms of a non-metal or metalloid to those atoms.", "Electrons between the atoms, as in an electride, count as an atom's unless the density has a maximum there.", "The values leave out spin–orbit coupling.", "The remaining notes are on the crystal's structure and ground state.", "r²SCAN puts the magnetic metals Cr, Fe and Co too low in energy beside many of their compounds, so one that has been made can seem unstable, most of all where that element is among its competing phases. r²SCAN puts grey tin, the reference for Sn, about 0.1 eV per atom too far below white tin, the metal (against the real difference in Mehl et al., arXiv:2010.07168). So a metal's formation energy can be about 0.1 eV too high for each Sn atom, as our fit to measured intermetallics also finds, with a wide scatter. That changes its energy above the hull only where elemental Sn is a competing phase."], "structure": {"cell": {"a": 5.891}, "sites": [["Co", "4a", 0, 0, 0], ["Sn", "4c", 0.25, 0.25, 0.25], ["Ge", "4d", 0.75, 0.75, 0.75]], "relaxed_in": "r²SCAN", "starting_structure": "a calculated one from the Alexandria database"}, "values": {"mean_charges_e": {"Co": -0.43, "Sn": 0.51, "Ge": -0.08}, "mean_basin_volumes_Å3": {"Co": 13.7, "Sn": 19.3, "Ge": 18.2}}, "ground_state": {"method": "r²SCAN", "program": "our DFT code", "energy_above_hull_meV_per_atom": 145, "magnetic_order": "none"}, "run_times": {"this_property": ["Our DFT code, r²SCAN single point with Bader charges (3 atoms, 16×16×16 k-mesh): 10 s on 4 vCPUs (AMD EPYC)."]}}